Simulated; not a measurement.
{"formula": "Fe2(SeO3)3", "space_group": "P6_3/m", "property": "band gap and magnetic moments under pressure", "method": {"name": "r²SCAN+U (U = 2.5 eV on Fe), from cells of slightly less and more volume with the shape and atoms relaxed, at 0 K", "program": "dft", "known_error": "In our tests of r²SCAN on nine mostly stiff crystals without moments, the gap's dE/d ln V was on average 1.0 eV from the measured one and its dE/dP 7 meV per GPa, though a soft crystal's error per GPa can be many times that, and those tests say nothing of a magnet's slopes."}, "notes": ["The remaining notes are on the crystal's structure and ground state.", "In our tests on oxides, the gap in r²SCAN with a U missed measured ones by 0.5 eV on average, and was about as often too wide as too narrow.", "r²SCAN+U can choose the wrong magnetic order, or give one to a crystal that really has none."], "caution": "Some of these results are doubtful; see the notes after them.", "structure": {"cell": {"a": 7.942, "c": 7.371}, "sites": [["Fe", "4f", "1/3", "2/3", 0.0467], ["Se", "6h", 0.3056, 0.0331, 0.25], ["O", "6h", 0.1203, 0.5221, 0.25], ["O", "12i", 0.1781, 0.7599, 0.5706]], "relaxed_in": "r²SCAN+U (U = 2.5 eV on Fe)", "starting_structure": "a measured one from the Crystallography Open Database"}, "values": {"gap_slope_with_pressure_meV_per_GPa": 19.9, "gap_slope_with_log_volume_eV": -0.58, "least_direct_gap_slope_with_log_volume_eV": -0.12, "log_moment_slope_with_log_volume": 0.0, "hydrostatic_bulk_modulus_GPa": 29.2}, "ground_state": {"method": "r²SCAN+U", "program": "dft", "energy_above_hull_meV_per_atom": 0, "band_gap_eV": 2.71, "magnetic_order": "antiferromagnetic"}, "notes_on_the_results": {"notes": ["With 2% less and more volume (steps of 0.02 in ln V), and the shape and atoms relaxed, in the same magnetic order, the pressure changes by +0.62 and −0.54 GPa, which is a bulk modulus of 29.2 GPa. Each 1% of volume changes a by 0.42% and c by 0.15%.", "The r²SCAN+U gap changes by +12 meV when squeezed and by −12 meV when stretched, so dE/d ln V is −0.58 eV and dE/dP is 19.9 meV per GPa.", "The least direct gap changes by +2 meV when squeezed and by −3 meV when stretched, so its dE/d ln V is −0.12 eV and its dE/dP is 4.1 meV per GPa.", "The integral of the spin density's size, which is 0.68 μB per atom, changes by 0.00% when squeezed and by 0.00% when stretched, so d ln m/d ln V is 0.00.", "A slope of under 1 eV in the volume is within the method's error, so even its sign is unsure."]}, "run_times": {"this_property": ["r²SCAN+U relaxation in a fixed cell, 5 runs (28 atoms, 5×5×5 k-mesh, spin-polarised): from 27 s (1 step) to 69 s (7 steps) on 16 vCPUs (AMD EPYC), summing to 3.6 min.", "r²SCAN+U single point with band energies, 3 runs (28 atoms, 5×5×5 k-mesh, bands at 16 k-points, spin-polarised): 22 to 24 s each on 16 vCPUs (AMD EPYC), summing to 70 s.", "Together these used 76 vCPU-minutes."]}}